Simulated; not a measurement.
{"material": "amorphous SiO₂/largely crystalline HfO₂ with an oxide layer of 75% Ba and 25% Ti", "family": "dipole layers between amorphous silica and largely crystalline hafnia", "design": {"dopant": "Ba", "codopant": "Ti", "share": 25}, "added_cations_1e14_per_cm2": {"Ba": 5.44, "Ti": 1.81}, "method": "Learned potentials made this structure. NEP89 quenched the two films, and PET-MAD relaxed them, and then, with every mass set to 25 u, melted the middle of the stack at 5000 K, held it at 3200 K for 4.5 ps, cooled it to 1400 K in 9 ps and then to 100 K, and relaxed it. r²SCAN at 500 eV (PAW, Γ point, dipole correction) then relaxed it for up to 12 steps, towards 0.12 eV/Å. Atoms tagged 0 stayed where the potentials put them, and those tagged 2 moved as one body. The undoped stacks' and crystalline oxides' values were calculated beforehand in the DFT code, with the same PAW files. A threshold shift is the vacuum step of a blank, which is the same stack with a layer of HfO₂, less this stack's.", "check_against_measurements": "This method missed its check: for six elements, differences between mean shifts were 0.32 V off, where 0.25 was allowed and predicting no change gives 0.44. That supports a large change's direction, and not its size. The other quantities are unchecked. No measured shift was compared for Ba. Measured with Ti alone, in other stacks: about +0.25 V for 1 nm of its oxide (Maeng et al., Applied Physics Letters 96, 082905, 2010).", "limits": "There is no silicon channel, gate metal or fixed charge, and the layer was put at the interface by hand. The potentials have no explicit long-range electrostatics. PET-MAD's energies favour large dipoles more than r²SCAN's do, so it probably exaggerates differences between layers. The slab's free faces can set its gap. The melt's height is fixed by an assumed volume for each oxide, which the added thickness mostly repeats.", "note": "This is one small glass. Its step scatters from glass to glass by 0.6 to 1.2 V, depending on the layer, so only the mean of many is a prediction. A state's shares are as the DFT code divides it among the atoms, and another division would give other shares.", "zero_of_the_shifts": "The blank only adds HfO₂ to HfO₂, which should shift nothing, yet its vacuum step lies 0.26 ± 0.05 V from that of the stack with no layer, for an unknown cause. So the zero of these shifts is unsure by about that much, and those from the blank were mostly more negative than the measured ones.", "threshold_shift_of_all_cells_V": {"mean": -1.033, "standard_error": 0.081, "cells": 127, "mean_from_the_stack_with_no_layer": -0.768}, "r2SCAN": {"vacuum_step_hafnia_less_silica_eV": -0.936, "slab_gap_eV": 3.748, "highest_filled_state_shares": {"Si": 0.0, "O": 0.92, "Hf": 0.04, "Ti": 0.0, "Ba": 0.04}, "lowest_empty_state_shares": {"Si": 0.01, "O": 0.21, "Hf": 0.02, "Ti": 0.76, "Ba": 0.01}, "threshold_shift_V": -0.669, "largest_force_left_eV_per_angstrom": 0.165, "dopants": {"Ba": {"effective_coordination_number": 6.58, "oxygen_bond_angstrom": 2.74, "share_of_its_oxygens_on_Si": 0.37, "share_of_its_oxygens_on_Hf": 0.77}, "Ti": {"effective_coordination_number": 4.12, "oxygen_bond_angstrom": 1.841, "share_of_its_oxygens_on_Si": 0.38, "share_of_its_oxygens_on_Hf": 0.38}}, "Si_O_Si_bridges": 42, "oxygens_on_one_Si": 12, "O_O_bonds": 0}, "structure_from_the_learned_potentials": {"cell_angstrom": [10.5, 10.5, 30.0], "elements": "Si Si O O Si O O Si O Si Si Si O O O O Si Si O O O O Si O O O O O Si O Si O O O O O Si O Si O Si O O O O O O O O O Si O Si Si Si Si O Si O O O O O Si Si O O O O O O Si O Hf O Hf O O O O O O O O O Hf O Hf Hf O O O O O O Hf Hf O Hf Hf O O O O O O Hf Hf O Hf Hf Hf O O Hf O Hf O O Hf O Hf O O Hf Hf O Hf O O O O O O Hf O O O O Hf O Hf O O O O O O Ti O O O O Ba Ba O Ba O Ti Ba Ba Ba", "tags": "011000010001101000101101010110100101011010111000000101110001111011010101222121111121211212211212111121122221112122212222222212112221112211221111111111111111111111", "positions_angstrom": [[4.136, 7.156, 6.56], [8.603, 1.312, 15.149], [3.876, 5.188, 11.187], [8.192, 3.64, 8.879], [0.783, 10.255, 6.212], [3.46, 0.611, 9.244], [5.888, 6.121, 8.779], [4.089, 6.638, 11.872], [10.328, 5.417, 8.157], [1.398, 2.364, 6.706], [1.23, 7.497, 6.131], [6.154, 0.126, 13.653], [10.294, 7.052, 12.157], [1.045, 3.868, 6.282], [3.075, 0.782, 12.059], [9.166, 0.664, 9.077], [3.33, 0.616, 7.637], [4.938, 7.411, 9.176], [4.639, 0.062, 14.262], [4.761, 0.127, 7.098], [2.878, 2.852, 10.451], [7.91, 5.588, 16.605], [5.347, 4.935, 7.757], [6.111, 1.238, 12.457], [4.253, 4.158, 8.666], [8.564, 2.642, 16.125], [7.31, 9.97, 7.313], [1.269, 6.363, 10.16], [9.024, 6.832, 11.084], [4.71, 5.647, 6.441], [8.669, 3.677, 10.412], [0.608, 2.029, 8.087], [0.932, 1.259, 5.577], [1.099, 0.808, 10.369], [3.703, 7.352, 8.119], [7.617, 7.412, 11.563], [5.804, 9.42, 7.382], [5.538, 3.268, 10.786], [6.582, 6.496, 16.885], [8.168, 1.87, 6.932], [10.462, 1.567, 9.497], [9.794, 10.191, 6.809], [9.562, 1.61, 13.921], [7.788, 3.058, 11.604], [2.58, 7.039, 12.427], [0.265, 6.257, 5.688], [1.03, 7.616, 7.761], [5.348, 8.243, 6.314], [2.071, 10.156, 7.231], [5.714, 8.797, 8.885], [7.937, 3.423, 7.305], [10.054, 2.837, 10.411], [8.584, 0.428, 7.556], [2.68, 1.233, 10.551], [4.132, 3.861, 10.272], [1.244, 6.287, 11.795], [6.418, 3.913, 7.128], [10.377, 4.962, 6.595], [2.784, 7.264, 5.704], [4.42, 7.631, 10.661], [1.201, 4.835, 12.51], [8.958, 5.208, 10.925], [7.804, 6.912, 14.114], [0.256, 6.779, 8.926], [6.217, 2.89, 12.259], [6.622, 9.156, 13.204], [2.973, 2.084, 7.007], [9.479, 7.472, 9.652], [0.846, 8.879, 5.361], [0.326, 1.007, 18.196], [8.918, 4.305, 6.35], [6.842, 7.548, 13.03], [3.462, 0.309, 24.575], [10.082, 7.307, 23.111], [5.948, 2.057, 22.811], [8.756, 5.43, 20.396], [5.946, 5.556, 22.818], [4.854, 7.68, 20.756], [9.216, 0.032, 16.023], [9.909, 3.786, 20.995], [2.266, 8.336, 19.126], [9.911, 9.114, 18.526], [0.697, 9.055, 22.819], [7.64, 9.78, 19.556], [0.695, 5.558, 22.824], [1.531, 9.856, 17.95], [2.125, 2.314, 14.213], [2.169, 2.058, 24.203], [4.875, 1.09, 17.157], [8.711, 3.806, 24.58], [8.672, 2.062, 22.616], [7.022, 8.04, 17.195], [9.552, 5.085, 18.628], [3.424, 2.064, 22.619], [8.867, 2.205, 18.902], [10.082, 3.807, 23.108], [3.427, 2.016, 20.486], [3.119, 0.198, 17.094], [5.306, 4.123, 15.123], [0.173, 1.969, 19.991], [5.947, 9.056, 22.816], [9.944, 0.291, 20.935], [6.82, 0.805, 17.568], [3.423, 9.055, 22.622], [3.46, 3.806, 24.578], [8.669, 5.556, 22.623], [2.168, 5.556, 24.208], [3.593, 9.249, 20.349], [6.087, 3.79, 17.152], [8.737, 0.335, 17.961], [2.168, 9.055, 24.206], [9.246, 8.84, 20.41], [8.711, 0.309, 24.57], [8.709, 7.307, 24.581], [7.417, 9.055, 24.204], [10.182, 7.114, 20.974], [10.085, 0.307, 23.103], [6.27, 3.806, 24.629], [3.419, 5.556, 22.621], [7.419, 2.058, 24.2], [3.459, 7.306, 24.576], [4.835, 0.307, 23.105], [6.272, 0.309, 24.629], [1.019, 3.805, 24.635], [5.1, 4.358, 18.91], [7.417, 5.555, 24.206], [7.809, 7.289, 20.226], [8.171, 3.866, 17.718], [1.022, 0.308, 24.629], [1.019, 7.309, 24.639], [6.269, 7.307, 24.632], [1.815, 3.073, 20.107], [1.226, 8.834, 16.273], [2.222, 0.403, 20.023], [4.831, 3.806, 23.104], [8.671, 9.053, 22.621], [4.687, 3.693, 20.881], [7.222, 4.294, 19.595], [0.697, 2.059, 22.816], [4.832, 7.305, 23.105], [4.689, 0.413, 21.055], [6.266, 8.18, 19.215], [4.848, 9.53, 18.802], [3.429, 5.101, 18.379], [5.336, 6.811, 12.902], [7.112, 0.779, 14.776], [4.561, 2.301, 15.567], [6.656, 3.762, 13.67], [1.936, 4.216, 14.162], [3.491, 4.916, 14.734], [0.821, 4.974, 15.246], [4.528, 3.12, 13.038], [5.851, 6.288, 18.373], [6.963, 1.69, 20.512], [9.111, 4.402, 13.789], [4.531, 2.249, 18.756], [1.916, 5.706, 20.319], [5.47, 6.123, 15.788], [3.769, 1.654, 13.647], [3.009, 6.821, 16.513], [9.444, 7.663, 16.091], [0.95, 10.477, 14.104]]}, "structure_after_r2SCAN": {"cell_angstrom": [10.5, 10.5, 30.0], "elements": "Si Si O O Si O O Si O Si Si Si O O O O Si Si O O O O Si O O O O O Si O Si O O O O O Si O Si O Si O O O O O O O O O Si O Si Si Si Si O Si O O O O O Si Si O O O O O O Si O Hf O Hf O O O O O O O O O Hf O Hf Hf O O O O O O Hf Hf O Hf Hf O O O O O O Hf Hf O Hf Hf Hf O O Hf O Hf O O Hf O Hf O O Hf Hf O Hf O O O O O O Hf O O O O Hf O Hf O O O O O O Ti O O O O Ba Ba O Ba O Ti Ba Ba Ba", "tags": "011000010001101000101101010110100101011010111000000101110001111011010101222121111121211212211212111121122221112122212222222212112221112211221111111111111111111111", "positions_angstrom": [[4.136, 7.156, 6.56], [8.47, 0.809, 14.849], [3.836, 5.08, 11.162], [8.192, 3.64, 8.879], [0.783, 10.255, 6.212], [3.46, 0.611, 9.244], [5.888, 6.121, 8.779], [4.046, 6.532, 11.831], [10.328, 5.417, 8.157], [1.398, 2.364, 6.706], [1.23, 7.497, 6.131], [5.977, -0.085, 13.484], [10.284, 7.041, 12.122], [1.045, 3.868, 6.282], [2.962, 0.552, 11.983], [9.166, 0.664, 9.077], [3.33, 0.616, 7.637], [4.938, 7.411, 9.176], [4.494, -0.127, 14.155], [4.761, 0.127, 7.098], [2.796, 2.774, 10.435], [7.917, 4.931, 16.206], [5.347, 4.935, 7.757], [6.069, 0.956, 12.228], [4.253, 4.158, 8.666], [8.655, 2.12, 15.807], [7.31, 9.97, 7.313], [1.273, 6.342, 10.138], [8.992, 6.761, 11.081], [4.71, 5.647, 6.441], [8.696, 3.622, 10.384], [0.608, 2.029, 8.087], [0.932, 1.259, 5.577], [1.052, 0.707, 10.319], [3.703, 7.352, 8.119], [7.563, 7.343, 11.476], [5.804, 9.42, 7.382], [5.439, 3.078, 10.726], [6.674, 5.924, 16.538], [8.168, 1.87, 6.932], [10.463, 1.55, 9.483], [9.794, 10.191, 6.809], [9.282, 1.011, 13.508], [7.776, 2.839, 11.437], [2.546, 6.953, 12.4], [0.265, 6.257, 5.688], [1.03, 7.616, 7.761], [5.348, 8.243, 6.314], [2.071, 10.156, 7.231], [5.714, 8.797, 8.885], [7.937, 3.423, 7.305], [10.105, 2.835, 10.395], [8.584, 0.428, 7.556], [2.623, 1.149, 10.531], [4.065, 3.766, 10.243], [1.204, 6.216, 11.766], [6.418, 3.913, 7.128], [10.377, 4.962, 6.595], [2.784, 7.264, 5.704], [4.386, 7.567, 10.654], [1.111, 4.758, 12.43], [8.918, 5.129, 10.976], [7.81, 6.66, 13.96], [0.256, 6.779, 8.926], [6.239, 2.576, 12.053], [6.508, 8.94, 13.174], [2.973, 2.084, 7.007], [9.456, 7.414, 9.652], [0.846, 8.879, 5.361], [0.208, 0.394, 17.815], [8.918, 4.305, 6.35], [6.804, 7.352, 12.959], [3.342, -0.418, 24.179], [9.962, 6.579, 22.716], [5.828, 1.33, 22.415], [8.661, 4.757, 20.061], [5.825, 4.829, 22.423], [4.729, 6.912, 20.434], [8.991, -0.54, 15.643], [9.819, 3.086, 20.611], [2.112, 7.684, 18.708], [9.854, 8.479, 18.161], [0.576, 8.328, 22.423], [7.552, 9.076, 19.224], [0.574, 4.83, 22.429], [1.477, 9.341, 17.6], [1.737, 2.113, 14.019], [2.049, 1.33, 23.807], [4.836, 0.622, 16.658], [8.59, 3.078, 24.184], [8.551, 1.335, 22.22], [7.13, 7.429, 16.942], [9.47, 4.446, 18.29], [3.304, 1.337, 22.223], [8.756, 1.535, 18.558], [9.961, 3.08, 22.712], [3.345, 1.306, 20.066], [3.181, -0.377, 16.85], [5.082, 3.757, 14.872], [0.055, 1.305, 19.645], [5.826, 8.329, 22.42], [9.858, -0.413, 20.551], [6.702, 0.208, 17.309], [3.302, 8.328, 22.227], [3.34, 3.079, 24.182], [8.548, 4.828, 22.227], [2.047, 4.828, 23.812], [3.477, 8.492, 19.965], [6.023, 3.164, 16.771], [8.615, -0.347, 17.616], [2.047, 8.328, 23.811], [9.179, 8.152, 20.043], [8.59, -0.418, 24.174], [8.589, 6.579, 24.186], [7.296, 8.328, 23.808], [10.112, 6.412, 20.576], [9.964, -0.42, 22.707], [6.149, 3.078, 24.233], [3.299, 4.828, 22.226], [7.298, 1.33, 23.804], [3.339, 6.578, 24.18], [4.714, -0.42, 22.709], [6.151, -0.419, 24.233], [0.899, 3.078, 24.239], [5.037, 3.71, 18.562], [7.296, 4.828, 23.81], [7.725, 6.595, 19.98], [8.106, 3.232, 17.4], [0.901, -0.42, 24.234], [0.899, 6.581, 24.243], [6.148, 6.58, 24.236], [1.732, 2.361, 19.67], [1.211, 8.467, 15.847], [2.129, -0.304, 19.632], [4.711, 3.079, 22.708], [8.55, 8.326, 22.225], [4.574, 2.995, 20.506], [7.131, 3.628, 19.263], [0.576, 1.331, 22.42], [4.711, 6.577, 22.71], [4.579, -0.329, 20.632], [6.217, 7.455, 18.925], [4.699, 8.593, 18.406], [3.45, 4.589, 18.015], [5.306, 6.62, 12.837], [6.847, 0.624, 14.66], [4.112, 2.061, 15.431], [6.495, 3.423, 13.455], [1.753, 4.017, 14.074], [3.306, 4.713, 14.637], [0.587, 4.712, 15.144], [4.251, 2.838, 12.994], [5.912, 5.617, 17.996], [6.827, 0.999, 20.112], [8.973, 3.965, 13.724], [4.461, 1.643, 18.366], [1.802, 4.974, 19.891], [5.524, 5.672, 15.454], [3.427, 1.459, 13.64], [3.285, 6.689, 16.407], [9.638, 6.971, 15.903], [0.694, 9.93, 13.568]]}, "run_times": ["melt and quench of 2 cells with the learned potential PET-MAD, 64 runs (162 atoms): 2,388 to 5,431 s each on 4 vCPUs (AMD EPYC, Intel Xeon).", "r²SCAN relaxation, 127 runs (162 atoms): 102 to 823 s each on 16 vCPUs (AMD EPYC, Intel Xeon).", "HSE06 single point, 4 runs (162 atoms): 502 to 1,070 s each on 16 vCPUs (AMD EPYC, Intel Xeon)."]}